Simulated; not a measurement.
{"title": "On bare amorphous Al₂O₃, COF₂ hands one F to one Al atom, while the rest of it bonds to an O atom", "sort": "barrier of a ligand's transfer to an oxide", "process": "A model of a step in thermal atomic layer etching. Materials and reagents are varied systematically, so this pair needn't be a known or workable etch.", "equation": "O* + COF₂ → O–COF* + F*", "notation": "A star marks what is bound to the surface. Each gas is the one written molecule, though some would condense or form dimers, as those of Al and Ga do strongly.", "surface": "bare amorphous Al₂O₃. The reacting atom is one of the top Al atoms, chosen for its low coordination. It starts with 3 O as neighbours. This case's own search only sought paths that hand the ligand to that atom. On the given route the gas's O binds to it, and the F goes straight to a neighbour.", "series": [{"series": "On oxides, COF₂ hands one F to a metal atom, while the rest of it bonds to an O atom", "what_changes": "the surface", "here": "bare amorphous Al₂O₃"}, {"series": "On bare amorphous Al₂O₃, a reagent hands one F to one Al atom, while the rest of it bonds to an O atom", "what_changes": "the reagent", "here": "COF₂"}], "method": {"slab": "The slab was cut from a glass that the learned potential PET-MAD-S 1.6 quenched from the melt, and that r²SCAN+rVV10 relaxed to zero stress. Its lower part is held, and carries three split water molecules. That potential placed the water, and annealed the slab, and r²SCAN+rVV10 then chose among several forms. For this record DFT relaxed all but the 52 held atoms of the slab's 99 (Al₃₆H₆O₅₇), in a periodic cell of 10.36 by 10.70 Å at 90° (1.11 nm²) that is 25 Å high.", "dft": "Plane-wave PAW DFT, with a cutoff of 570 eV (around which the plane waves fade out), the Γ point alone, Gaussian smearing of 0.02 eV and a dipole correction. Each gas is one molecule in a box, at the same cutoff. Structures were converged on r²SCAN+rVV10's own forces, to 0.03 eV/Å unless a doubt says otherwise, by our optimiser, in which a learned potential only chooses the next point. Each energy is then a single point with a search for lower electronic states, magnetic ones included. The values in HSE06-D3(BJ), rev-vdW-DF2, RPBE and ωB97M-V are such single points on r²SCAN+rVV10's structures, and not those methods' own minima or saddles. RPBE has no dispersion term, so can put a state that dispersion binds, as it does a large adsorbed molecule, far too high.", "search": "Paths were searched with the potential PET-MAD (PET-MAD-S 1.6, learned from r²SCAN without spin), with D3(BJ) added. From 16 choices of reacting atoms it relaxed 203 poses with the bonds half made, tried to climb from 32 of them to saddles, and drove the bonds from 20 other starts, and found 29 paths, repeats included. The choices were of these sorts: C goes to a bridging O of the same Al atom; C goes to a bridging O that isn't bonded to that Al atom. 4 of the lowest paths were then tried in the DFT run that gave the path that was first chosen. Each saddle has a negative curvature in DFT, and was followed down on both sides. A lower path, or another reaction altogether, may exist. The chosen path began with the reagent's centre already on the anion, so DFT also sought the way there, by drawing that bond apart.", "zero_point_terms": "They are harmonic, from the vibrations of 9 atoms at and around the reacting bonds, with all the others held.", "warnings": "The optimiser's points go through the program's interface for dynamics, which can warn of a trajectory's energy whenever the search jumps to an unrelated structure. A real change of electronic state at a given structure shows against its single point, and is then listed as a doubt."}, "known_errors": ["This sort of step hasn't been checked against measurements on surfaces.", "A search with twice the effort and another seed led DFT to a highest saddle or a product over 0.1 eV lower in 8 of 28 repeated cases (by up to 1.19 eV), and to another sort of outcome in 3. On bare oxides alone, it found a lower one in 4 of 7. A finer k-mesh changed 14 cases' energies by 0.003 eV on average (0.4% of their mean size), and by at most 0.01.", "Molecules and crystals passed our check of the changes between like cases, against measured or tabulated enthalpies, which include the vibrations that these energies lack. r²SCAN+rVV10's mean errors, with their shares of the enthalpies' mean size, were 0.17 eV (5%) for 19 sublimations of halides, 0.10 eV (9%) for 13 gaseous dimers and adducts, 0.31 eV (33%) for 9 gas reactions that each exchange two to four F for Cl (half of it from InF₃ alone) and 0.33 eV (35%) for 4 reactions that form gaseous acetylacetonates. In the first two groups its values mostly lie above the enthalpies. On r²SCAN+rVV10's structures the four shares were 4, 8, 50 and 52% in HSE06-D3(BJ); 11, 10, 39 and 46% in rev-vdW-DF2; 43, 42, 41 and 53% in RPBE; 4, 5, 35 and 24% in ωB97M-V.", "Energies are electronic ones, extrapolated to no smearing, with no zero-point, thermal or entropy terms and no spin–orbit coupling. They hold for this slab and coverage, and the slab's size wasn't varied for this case.", "Products in which the halogen has also taken the site of one of the surface's O weren't sought, so the series leave out the few that turned up. "], "doubts": ["This is one patch of 1.1 nm² of one glass, whose sites differ from each other and from other patches'.", "Some of these results are doubtful; see the notes after them."], "reacting_bonds": {"site_and_mechanism": "C goes to a bridging O of the same Al atom", "bonds_to_form": ["F102–Al88", "C100–O71"], "bonds_to_break": ["C100–F102"], "bonds_free_to_break_or_stay": ["O71–Al88"]}, "outcome": "One saddle was found on the path. ", "values": [{"quantity": "barrier, for a later part of the step", "definition": "The energy of the saddle less that of the path's start.", "eV": {"r²SCAN+rVV10": 0.1, "HSE06-D3(BJ)": 0.26, "rev-vdW-DF2": 0.1, "RPBE": 0.2, "ωB97M-V": 0.19}, "agreement": "The slab's 4 methods with dispersion span 0.16 eV.", "zero_point_term_to_add_eV": {"r²SCAN+rVV10": -0.03}}, {"quantity": "saddle's energy from the gas, for a later part of the step", "definition": "The energy of the saddle less that of the reactants apart. It's negative where the saddle lies below the gas's level.", "eV": {"r²SCAN+rVV10": -1.72, "HSE06-D3(BJ)": -1.56, "rev-vdW-DF2": -1.44, "RPBE": -0.78, "ωB97M-V": -1.59}, "agreement": "The slab's 4 methods with dispersion agree on the sign, and span 0.28 eV, or 16% of r²SCAN+rVV10's value. RPBE, without dispersion, has the same sign as r²SCAN+rVV10.", "zero_point_term_to_add_eV": {"r²SCAN+rVV10": 0.04}}, {"quantity": "reverse barrier, for a part of the step", "definition": "The energy of the saddle less that of the path's end.", "eV": {"r²SCAN+rVV10": 0.13, "HSE06-D3(BJ)": 0.17, "rev-vdW-DF2": 0.11, "RPBE": 0.22, "ωB97M-V": 0.16}, "agreement": "The slab's 4 methods with dispersion span 0.06 eV, or 46% of r²SCAN+rVV10's value.", "zero_point_term_to_add_eV": {"r²SCAN+rVV10": -0.02}}, {"quantity": "adsorption energy", "definition": "The energy of the path's start less that of the reactants apart. It's negative where the gas binds. That state is a chemically bound adduct, with C100–O71 formed. Only places near the reacting sites were searched.", "eV": {"r²SCAN+rVV10": -1.82, "HSE06-D3(BJ)": -1.82, "rev-vdW-DF2": -1.54, "RPBE": -0.98, "ωB97M-V": -1.78}, "agreement": "The slab's 4 methods with dispersion agree on the sign, and span 0.28 eV, or 15% of r²SCAN+rVV10's value. RPBE, without dispersion, has the same sign as r²SCAN+rVV10.", "zero_point_term_to_add_eV": {"r²SCAN+rVV10": 0.07}}, {"quantity": "reaction energy", "definition": "The energy of the path's end less that of the reactants apart. It's negative where the step releases energy. The product is the minimum in which this path ends, and may not be the lowest.", "eV": {"r²SCAN+rVV10": -1.85, "HSE06-D3(BJ)": -1.73, "rev-vdW-DF2": -1.55, "RPBE": -1.0, "ωB97M-V": -1.75}, "agreement": "The slab's 4 methods with dispersion agree on the sign, and span 0.30 eV, or 16% of r²SCAN+rVV10's value. RPBE, without dispersion, has the same sign as r²SCAN+rVV10.", "zero_point_term_to_add_eV": {"r²SCAN+rVV10": 0.05}}, {"quantity": "reaction energy to the lowest product found", "definition": "The same equation's energy, to a product that DFT relaxed from a given start, which came from a separate calculation of how this gas splits on this face. No path to that product is given. This case's series take this value. Its route or site: C goes to a bridging O of the same Al atom. In it O71 is bonded to C100 and Al88; Al88 is bonded to O82, O61, O71, O56 and O50; C100 is bonded to O101, O71, F103 and Al89; F102 is bonded to Al75. In that product the ligand is mainly on another metal atom than the reacting one.", "eV": {"r²SCAN+rVV10": -3.29, "HSE06-D3(BJ)": -3.2, "rev-vdW-DF2": -3.05, "RPBE": -2.41, "ωB97M-V": -3.29}, "agreement": "The slab's 4 methods with dispersion agree on the sign, and span 0.24 eV, or 7% of r²SCAN+rVV10's value. RPBE, without dispersion, has the same sign as r²SCAN+rVV10."}], "rate_constants": {"about": "log₁₀ of rates in s⁻¹ over one saddle at one site, by harmonic transition-state theory. Each takes its method's energies, and r²SCAN+rVV10's quantum vibrations of the atoms that the zero-point terms cover, with those under 50 cm⁻¹ raised to that. The spread is that of the methods with dispersion. It isn't the whole error, since tunnelling, other paths, anharmonic motion and the other atoms' entropy are left out. None is given where a barrier is too low for the theory, or from a molecule that the method binds by under 3kT. They haven't been checked against measurements, and aren't rates of growth or etching.", "tables": [{"of": "From the path's start over the saddle. The molecule can desorb instead, so this doesn't rank gases by how readily they react. That saddle is only a later part's, and an earlier one lies higher.", "rates": [{"celsius": 150, "log10_per_second": {"r²SCAN+rVV10": 11.6, "HSE06-D3(BJ)": 9.7, "rev-vdW-DF2": 11.6, "RPBE": 10.4, "ωB97M-V": 10.5}, "spread_in_decades": 1.9}, {"celsius": 250, "log10_per_second": {"r²SCAN+rVV10": 11.8, "HSE06-D3(BJ)": 10.3, "rev-vdW-DF2": 11.8, "RPBE": 10.9, "ωB97M-V": 10.9}, "spread_in_decades": 1.5}, {"celsius": 350, "log10_per_second": {"r²SCAN+rVV10": 12.0, "HSE06-D3(BJ)": 10.7, "rev-vdW-DF2": 12.0, "RPBE": 11.2, "ωB97M-V": 11.2}, "spread_in_decades": 1.3}]}, {"of": "Backwards from the path's end over the saddle. That saddle is only a later part's, and an earlier one lies higher.", "rates": [{"celsius": 150, "log10_per_second": {"r²SCAN+rVV10": 10.7, "HSE06-D3(BJ)": 10.3, "rev-vdW-DF2": 11.0, "RPBE": 9.6, "ωB97M-V": 10.4}, "spread_in_decades": 0.7}, {"celsius": 250, "log10_per_second": {"r²SCAN+rVV10": 11.0, "HSE06-D3(BJ)": 10.6, "rev-vdW-DF2": 11.2, "RPBE": 10.1, "ωB97M-V": 10.7}, "spread_in_decades": 0.6}, {"celsius": 350, "log10_per_second": {"r²SCAN+rVV10": 11.2, "HSE06-D3(BJ)": 10.8, "rev-vdW-DF2": 11.3, "RPBE": 10.4, "ωB97M-V": 10.9}, "spread_in_decades": 0.5}]}]}, "notes": ["The ligand lands beside the reacting atom, on Al89, and not Al88.", "In the potential, 10 of the 29 paths that were found reached the product with no saddle."], "states": {"about": "All of these are r²SCAN+rVV10's, unless a key names another method. An atom's number is its place in the cell, and a bonded neighbour is any atom within about 1.3 times the sum of the covalent radii, which at a saddle can be a mere contact. Energies count from the surface before the step, with any arriving gas far away. An imaginary wavenumber is from DFT's curvature along a direction that the optimiser's model gave, so its size is a lower limit. Stiff vibrations are the harmonic ones above 1300 cm⁻¹, of the atoms around the reacting bonds alone. A slab's gap and edges are those of the whole thin slab at its k-points, surface states and underside included, so they aren't the material's own. Where a molecule has no bound empty level, its LUMO is a state of its box. The dipole is the whole cell's, and is positive where its positive end is on top. A bond is called parted once it's over a fifth longer than at first, so its atoms can still be bonded neighbours.", "in_order": [{"state": "the surface before the step", "is": "a minimum", "lengths_Å": {"O71–Al88": 1.67}, "bonded_neighbours_Å": {"O71": "Al88 1.67, Al89 1.77", "Al88": "O71 1.67, O82 1.67, O61 1.76"}, "bader_charges_e": {"O71": -1.68, "Al88": 2.54}, "gap_eV": {"r²SCAN+rVV10": 4.33, "HSE06-D3(BJ)": 5.39}, "band_edges_from_the_vacuum_eV": {"r²SCAN+rVV10": {"highest_filled": -7.2, "lowest_empty": -2.87}, "HSE06-D3(BJ)": {"highest_filled": -8.03, "lowest_empty": -2.64}}, "dipole_e_Å": -0.65}, {"state": "the arriving gas", "is": "a molecule of COF₂", "lengths_Å": {"C100–F102": 1.32}, "stiff_vibrations_per_cm": [1958], "bonded_neighbours_Å": {"C100": "O101 1.17, F103 1.32, F102 1.32", "F102": "C100 1.32"}, "bader_charges_e": {"C100": 2.49, "F102": -0.65}, "homo_lumo_gap_eV": {"r²SCAN+rVV10": 7.52, "HSE06-D3(BJ)": 9.08}}, {"state": "the adsorbed complex", "is": "a minimum off the path, which may lie at another site", "energy_eV": -0.76, "lengths_Å": {"C100–F102": 1.29, "O101–Al63": 2.1, "C100–Al63": 3.11}, "other_bonds_since_the_reactants": "Al63–O101 formed"}, {"state": "the path's start", "is": "a minimum", "energy_eV": -1.82, "lengths_Å": {"F102–Al88": 3.32, "C100–O71": 1.43, "C100–F102": 1.37, "O71–Al88": 1.85}, "bonded_neighbours_Å": {"O71": "C100 1.43, Al88 1.85, Al89 1.89", "Al88": "O82 1.68, O61 1.77, O101 1.78, O71 1.85, C100 2.26", "C100": "O101 1.32, O71 1.43, F103 1.35, F102 1.37, Al88 2.26", "F102": "C100 1.37"}, "bader_charges_e": {"O71": -1.41, "Al88": 2.58, "C100": 2.36, "F102": -0.67, "sum over the atoms from the gas": -0.35}, "gap_eV": {"r²SCAN+rVV10": 4.47, "HSE06-D3(BJ)": 5.54}, "dipole_e_Å": -1.01, "other_bonds_since_the_reactants": "Al88–C100 and Al88–O101 formed"}, {"state": "the saddle", "is": "a saddle", "energy_eV": -1.72, "lengths_Å": {"F102–Al88": 3.47, "C100–O71": 1.34, "C100–F102": 1.77, "O71–Al88": 1.84}, "angles_deg": {"C100–F102–Al88": 33, "O71–Al88–F102": 37, "F102–C100–O71": 94, "Al88–O71–C100": 87}, "imaginary_wavenumber_per_cm": 141, "stiff_vibrations_per_cm": [1335, 1481], "bonded_neighbours_Å": {"O71": "C100 1.34, Al88 1.84, Al89 2.15", "Al88": "O82 1.66, O61 1.75, O71 1.84, O101 1.87, C100 2.21", "C100": "O101 1.27, O71 1.34, F103 1.31, F102 1.77, Al88 2.21", "F102": "C100 1.77, Al89 1.84"}, "bader_charges_e": {"O71": -1.4, "Al88": 2.57, "C100": 2.36, "F102": -0.73, "sum over the atoms from the gas": -0.37}, "gap_eV": {"r²SCAN+rVV10": 4.44, "HSE06-D3(BJ)": 5.51}, "dipole_e_Å": -0.78, "other_bonds_since_the_reactants": "Al88–O101 and Al89–F102 formed, and O71–Al89 parted"}, {"state": "the path's end", "is": "a minimum", "energy_eV": -1.85, "lengths_Å": {"F102–Al88": 3.61, "C100–O71": 1.28, "C100–F102": 2.31, "O71–Al88": 1.87}, "stiff_vibrations_per_cm": [1525, 1580], "bonded_neighbours_Å": {"O71": "C100 1.28, Al88 1.87", "Al88": "O82 1.65, O61 1.75, O71 1.87, O101 1.88, C100 2.17", "C100": "O101 1.26, O71 1.28, F103 1.28, Al88 2.17", "F102": "Al89 1.71"}, "bader_charges_e": {"O71": -1.36, "Al88": 2.57, "C100": 2.45, "F102": -0.87, "sum over the atoms from the gas": -0.4}, "gap_eV": {"r²SCAN+rVV10": 4.44, "HSE06-D3(BJ)": 5.52}, "dipole_e_Å": -0.79, "other_bonds_since_the_reactants": "Al88–C100, Al88–O101 and Al89–F102 formed, and O71–Al89 parted"}]}, "structures": {"about": "Positions in Å of the reacting groups and the atoms that hold them, with the vacuum along +z. The minima and saddles are r²SCAN+rVV10's. The slab is periodic in its plane, so two bonded atoms may be printed a cell apart.", "the path's start": "O61 11.08 5.57 14.87; O71 8.72 6.82 16.08; O82 11.53 8.15 15.46; Al88 10.57 6.87 15.97; Al89 7.64 5.66 15.06; C100 8.91 6.65 17.49; O101 10.21 6.56 17.68; F102 8.19 5.56 17.88; F103 8.34 7.70 18.13", "the saddle": "O61 11.10 5.60 14.85; O71 8.85 7.26 15.87; O82 11.72 8.13 15.71; Al88 10.64 6.88 15.95; Al89 7.61 5.64 15.19; C100 8.80 6.99 17.17; O101 9.89 6.51 17.62; F102 7.53 5.77 17.02; F103 8.10 7.79 17.93", "the path's end": "O61 11.09 5.64 14.88; O71 8.98 7.68 16.18; O82 11.77 8.19 15.67; Al88 10.69 6.97 15.93; Al89 7.52 5.54 15.23; C100 9.10 7.30 17.39; O101 10.12 6.62 17.69; F102 7.43 5.77 16.92; F103 8.31 7.74 18.30"}, "notes_on_the_results": {"doubts": ["The bond C100–O71 is already made at the path's start, so the reagent is chemically bound there."]}, "run_times": ["search for a molecule's low forms with the learned potential OrbMol-v2 (4 atoms): 11 s on 8 vCPUs (AMD EPYC).", "search for the step's paths with the learned potential PET-MAD and D3(BJ) (103 atoms): 3,639 s on 16 vCPUs (Intel Xeon).", "r²SCAN+rVV10 relaxation, with the learned potential PET-MAD choosing the steps, 12 runs (99 to 103 atoms): 45 to 173 s each on 16 vCPUs (AMD EPYC, AMD EPYC 9755, Intel Xeon, Intel Xeon 6975P-C).", "r²SCAN+rVV10 single point, with a search for lower electronic states, 18 runs (99 to 103 atoms): 34 to 95 s each on 16 vCPUs (AMD EPYC, AMD EPYC 9755, Intel Xeon, Intel Xeon 6975P-C).", "r²SCAN+rVV10 relaxation of a molecule in the DFT code, with the learned potential PET-MAD choosing the steps (4 atoms): 28 s on 8 vCPUs (Intel Xeon).", "r²SCAN+rVV10 single point of a molecule in the DFT code, with a search for lower electronic states (4 atoms): 18 s on 8 vCPUs (AMD EPYC).", "r²SCAN+rVV10 search for saddles and their ends in the DFT code, with the learned potential PET-MAD choosing the steps, 3 runs (103 atoms): 449 to 1,809 s each on 16 vCPUs (AMD EPYC, AMD EPYC 9755, Intel Xeon).", "search for the lowest product with the learned potential PET-MAD and D3(BJ) (103 atoms): 468 s on 16 vCPUs (AMD EPYC).", "rev-vdW-DF2 single point, with a search for lower electronic states, 2 runs (99 to 103 atoms): 26 to 34 s each on 16 vCPUs (AMD EPYC, Intel Xeon).", "RPBE single point, with a search for lower electronic states, 2 runs (99 to 103 atoms): 26 to 28 s each on 16 vCPUs (AMD EPYC).", "HSE06-D3(BJ) single point, with a search for lower electronic states, 2 runs (99 to 103 atoms): 13 s each on one H100.", "ωB97M-V single point, with a search for lower electronic states, 2 runs (99 to 103 atoms): 20 to 21 s each on one H100.", "rev-vdW-DF2 single point of a molecule in the DFT code, with a search for lower electronic states (4 atoms): 18 s on 8 vCPUs (Intel Xeon).", "RPBE single point of a molecule in the DFT code, with a search for lower electronic states (4 atoms): 13 s on 8 vCPUs (AMD EPYC).", "HSE06-D3(BJ) single point of a molecule in the DFT code, with a search for lower electronic states (4 atoms): 25 s on 8 vCPUs (AMD EPYC).", "ωB97M-V single point of a molecule in the DFT code, with a search for lower electronic states (4 atoms): 54 s on 8 vCPUs (Intel Xeon).", "rev-vdW-DF2 single points on 3 structures in the DFT code, with a search for lower electronic states (103 atoms): 73 s on 16 vCPUs (AMD EPYC).", "RPBE single points on 3 structures in the DFT code, with a search for lower electronic states (103 atoms): 60 s on 16 vCPUs (AMD EPYC).", "HSE06-D3(BJ) single points on 3 structures in the DFT code, with a search for lower electronic states (103 atoms): 37 s on one H100.", "ωB97M-V single points on 3 structures in the DFT code, with a search for lower electronic states (103 atoms): 60 s on one H100.", "r²SCAN+rVV10 force constants by finite differences in the DFT code, 8 runs (99 to 103 atoms): 294 to 758 s each on 16 vCPUs (AMD EPYC, Intel Xeon 6975P-C).", "r²SCAN+rVV10 force constants by finite differences in the DFT code (4 atoms): 86 s on 8 vCPUs (Intel Xeon).", "r²SCAN+rVV10 search for a saddle and its ends in the DFT code, with the learned potential PET-MAD choosing the steps (103 atoms): 549 s on 16 vCPUs (AMD EPYC 9755).", "rev-vdW-DF2 single points on 4 structures in the DFT code, with a search for lower electronic states (103 atoms): 246 s on 16 vCPUs (AMD EPYC 9755).", "RPBE single points on 4 structures in the DFT code, with a search for lower electronic states (103 atoms): 170 s on 16 vCPUs (AMD EPYC 9755).", "HSE06-D3(BJ) single points on 4 structures in the DFT code, with a search for lower electronic states (103 atoms): 54 s on one H100.", "ωB97M-V single points on 4 structures in the DFT code, with a search for lower electronic states (103 atoms): 82 s on one H100."]}